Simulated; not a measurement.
{"formula": "Fe4RhPd4", "space_group": "I4/mmm", "property": "orbital make-up of the electronic states", "method": {"name": "r²SCAN, with Löwdin's projections of the states", "program": "our DFT code", "known_error": "In our tests on 61 crystals, our DFT code and VASP agreed within 0.05 eV on a centre and 1 point on a share nine times in ten, but another choice of orbitals often changes a share by 10 to 60% of itself, and typically moves a centre by 0.1 eV, or by 0.3 for an early metal's d and 0.7 for a metal's p."}, "notes": ["Our DFT code projects the states on free atoms' orbitals, made orthogonal by Löwdin's method, and our own script averages over energy, so counts and shares are approximate.", "A shell's centre is the mean energy of the middle 80% of its filled states, over all its element's atoms, and its marks are the means around their 10% and 90% points. Its count includes its share of the bonds, so a formally empty shell has one too.", "Energies are from the Fermi level, and states are counted down to −12 eV. A shell may have gaps between its marks, so its centre is a mean and needn't be a level. Weight in a distant band can pull a mark far out, and the centre too.", "Densities of states are of both spins, and are converged to about 5%, except beside narrow peaks and in dips. Those at the Fermi level are averaged over about 0.1 eV, so beside a steep edge they take in its tail.", "The rest of the states lies in shells that aren't named, such as most elements' outer s, or in no orbital, as between the atoms. Most metals' empty p shells aren't projected on, so their neighbours' counts and shares take in part of that weight.", "The remaining notes are on the crystal's structure and ground state.", "r²SCAN puts the magnetic metals Cr, Fe and Co too low in energy beside many of their compounds, so one that has been made can seem unstable, most of all where that element is among its competing phases.", "r²SCAN can give a metal moments that are too large, or that the real one lacks, and can choose the wrong order."], "caution": "The crystal's structure or ground state is in some doubt; see the notes after the results.", "values": {"filled_shells": {"Fe 3d": {"electrons_per_atom": 6.5, "centre_eV": -3.58, "lower_mark_eV": -5.4, "upper_mark_eV": -1.2}, "Rh 4d": {"electrons_per_atom": 8.4, "centre_eV": -2.53, "lower_mark_eV": -5.1, "upper_mark_eV": -0.9}, "Pd 4d": {"electrons_per_atom": 9.3, "centre_eV": -3.43, "lower_mark_eV": -5.4, "upper_mark_eV": -1.4}}, "states_at_the_fermi_level_per_eV_per_atom": 0.52, "mean_states_per_eV_per_atom_in_ranges_from_the_fermi_level": {"−1.5 to 0 eV": 0.87, "−0.3 to 0 eV": 0.5, "0 to 0.3 eV": 0.95, "0 to 1.5 eV": 0.94}, "shares_at_the_fermi_level_percent": {"Fe 3d": 53, "Pd 4d": 16, "Rh 4d": 11, "the rest": 20}, "states_at_the_fermi_level_per_eV_per_atom_of_its_element": {"Fe 3d": 0.62, "Rh 4d": 0.51, "Pd 4d": 0.18}}, "structure": {"cell": {"a": 7.865, "c": 4.028}, "sites": [["Fe", "8i", 0.3336, 0, 0], ["Rh", "2a", 0, 0, 0], ["Pd", "8h", 0.3298, 0.3298, 0]], "relaxed_in": "r²SCAN", "starting_structure": "a calculated one from the Alexandria database"}, "ground_state": {"method": "r²SCAN", "program": "our DFT code", "energy_above_hull_meV_per_atom": 87, "magnetic_order": "ferromagnetic"}, "notes_on_the_results": {"notes": ["Within 1.5 eV of the Fermi level the density of states, per eV and atom and averaged over about 0.1 eV, is highest (1.61) at −1.35 eV. Within 1.5 eV of the Fermi level it is lowest (0.48) at −0.40 eV.", "The remaining notes are on the crystal's structure and ground state.", "The ground state leaves out spin–orbit coupling, which is strong on Rh, and can change or remove the moments, and with them the order and any gap."]}, "run_times": {"this_property": ["Our DFT code, r²SCAN single point with density of states (9 atoms, 10×10×10 k-mesh, 18×18×18 k-mesh for the density of states, spin-polarised): 2.8 min on 16 vCPUs (Intel Xeon)."]}}